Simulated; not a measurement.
{"formula": "LaRhCuGa2", "space_group": "P4/nmm", "property": "Bader charges", "method": {"name": "r²SCAN, with Bader's analysis of the density", "program": "our DFT code", "known_error": "In our tests on over 100 crystals, our DFT code's and VASP's mean charges of an element differed by 0.01 e in the median, and by about 0.3 e at most, in perchlorates, where our DFT code's match a calculation with all the electrons."}, "notes": ["Sites are numbered by element in the order of the structure's list, and are given only where an element's atoms differ by 0.05 e or more.", "A Bader charge is not an oxidation state: in a salt it's usually smaller, and in an alloy it also counts how the atoms share the space.", "Our own script averages the atoms' charges, and gives any maximum of the density on a bond between two like atoms of a non-metal or metalloid to those atoms.", "Electrons between the atoms, as in an electride, count as an atom's unless the density has a maximum there."], "structure": {"origin_choice": 2, "cell": {"a": 4.309, "c": 9.941}, "sites": [["La", "2c", 0.25, 0.25, 0.2459], ["Rh", "2a", 0.75, 0.25, 0], ["Cu", "2c", 0.25, 0.25, 0.6271], ["Ga", "2b", 0.75, 0.25, 0.5], ["Ga", "2c", 0.25, 0.25, 0.8763]], "relaxed_in": "r²SCAN", "starting_structure": "a calculated one from the Open Quantum Materials Database"}, "values": {"mean_charges_e": {"La": 1.56, "Rh": -0.84, "Cu": -0.63, "Ga": -0.05}, "charges_of_unlike_sites_e": {"Ga1": -0.19, "Ga2": 0.09}, "mean_basin_volumes_Å3": {"La": 21.6, "Rh": 19.9, "Cu": 17.4, "Ga": 16.7}}, "ground_state": {"method": "r²SCAN", "program": "our DFT code", "energy_above_hull_meV_per_atom": 1, "magnetic_order": "none"}, "run_times": {"this_property": ["Our DFT code, r²SCAN single point with Bader charges (10 atoms, 486 k-points): 36 s on 4 vCPUs (AMD EPYC)."]}}